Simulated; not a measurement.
{"formula": "YNi3Si2", "space_group": "P6_3/mmc", "property": "relaxed structure and formation energy", "method": {"name": "r²SCAN", "program": "dft", "known_error": "On alloys and other crystals with few anions or none in our tests, it missed measured formation enthalpies by 0.05 eV per atom and volumes by 1.5% on average. Its competing phases and elements may have used any of our builds. Put on one zero, their energies agreed within 0.13 meV per atom in nine of ten, but about one magnetic run in fifty ended in another state."}, "notes": ["A learned potential took the relaxation's first steps, and DFT finished it. No distortion of lower symmetry was looked for, except any that an order of spins or orbitals brings, so the crystal may be unstable against one.", "The hull is built from a list of measured and predicted phases of these elements, in the same method. Most of those were relaxed by a learned potential and then loosely by DFT, which in a few left the potential's cell as it was.", "In our tests the cohesive energies of 22 transition metals missed by 0.4 eV per atom on average, and a compound carries its elements' errors in proportion.", "The states at the Fermi level are averaged over about 0.1 eV.", "A label such as Ni1 counts that element's sites, in the structure's order.", "The formation energy is relative to hcp Y (ferromagnetic in r²SCAN, unlike the real metal; the moments lower that metal by about 40 meV per Y atom), ferromagnetic fcc Ni and diamond Si."], "values": {"formation_energy_eV_per_atom": -0.74, "energy_above_hull_meV_per_atom": 34, "cohesive_energy_eV_per_atom": 5.31, "band_gap_eV": 0.0, "states_at_fermi_level_per_eV_per_atom": 0.58, "unenhanced_sommerfeld_coefficient_mJ_per_K2_per_mol_of_atoms": 1.36, "density_g_per_cm3": 6.26, "volume_Å3_per_atom": 14.2, "magnetic_order": "none", "dimensions_of_bonding": 3, "is_polar": false, "nearest_neighbours_Å": {"Ni–Si": 2.26, "Ni–Ni": 2.51, "Y–Si": 3.0}, "neighbours": {"Y": "6 Si at 3.00 Å and 8 Ni (6 at 3.10 and 2 at 3.23 Å)", "Ni1": "6 Ni at 2.51 Å, 6 Si at 2.57 Å and 2 Y at 3.23 Å", "Ni2": "4 Si (3 at 2.26 and 1 at 2.33 Å), 3 Ni at 2.51 Å and 3 Y at 3.10 Å", "Si": "7 Ni (3 at 2.26, 1 at 2.33 and 3 at 2.57 Å) and 3 Y at 3.00 Å"}, "shortest_distances_of_other_pairs_Å": {"Si–Si": 3.35, "Y–Y": 3.9}, "lowest_mixture_of_other_formulas": [{"formula": "YNi2Si2", "space_group": "I4/mmm", "share_of_atoms": 0.5, "formation_energy_eV_per_atom": -0.873, "structure_is_from": "the Materials Project"}, {"formula": "YNi5Si3", "space_group": "Pnma", "share_of_atoms": 0.3, "formation_energy_eV_per_atom": -0.712, "structure_is_from": "the Materials Project"}, {"formula": "YNi4Si", "space_group": "Cmmm", "share_of_atoms": 0.2, "formation_energy_eV_per_atom": -0.588, "structure_is_from": "the Materials Project"}], "energy_above_that_mixture_meV_per_atom": 28}, "structure": {"cell": {"a": 3.904, "c": 12.906}, "sites": [["Y", "2b", 0, 0, 0.25], ["Ni", "2a", 0, 0, 0], ["Ni", "4f", "1/3", "2/3", 0.0847], ["Si", "4f", "1/3", "2/3", 0.5962]], "relaxed_in": "r²SCAN", "before_relaxation": {"source": "a calculated one from the Alexandria database", "space_group": "P6_3/mmc", "cell": {"a": 3.946, "c": 12.889}, "sites": [["Y", "2b", 0, 0, 0.25], ["Ni", "2a", 0, 0, 0], ["Ni", "4f", "1/3", "2/3", 0.0862], ["Si", "4f", "1/3", "2/3", 0.5968]]}}, "notes_on_the_results": {"notes": ["The crystal lies 34 meV per atom above another structure of this formula, one from Alexandria in space group C2/m. That structure has a formation energy of −0.774 eV per atom and 13.9 Å³ per atom, and is listed with 18 atoms in its primitive cell. On its own mesh of k-points, that structure's gap is zero in r²SCAN.", "No lower state came from starting with parallel or opposed spins."]}, "run_times": {"relaxation_and_ground_state": ["The learned potential PET-OMat, first guess at the structure, which DFT may not use (12 atoms): 9 s on 4 vCPUs (AMD EPYC).", "r²SCAN single point, 12 runs (12 atoms): from 14 s (243 k-points, light settings) to 34 s (243 k-points, spin-polarised, light settings) on 4 vCPUs (Intel Xeon), summing to 4.3 min.", "r²SCAN single point (24 atoms, 150 k-points, spin-polarised, light settings): 27 s on 16 vCPUs (Intel Xeon).", "r²SCAN relaxation, 2 runs (12 atoms, 5 steps): 12 s (300 k-points) and 17 s (676 k-points) on 16 vCPUs (Intel Xeon).", "r²SCAN single point with band energies (12 atoms, 300 k-points, bands at 123 k-points): 16 s on 16 vCPUs (Intel Xeon).", "Together these used 37 vCPU-minutes."]}}